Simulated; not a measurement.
{"formula": "C5H9Br3O2", "space_group": "P2_1/m", "property": "Bader charges", "method": {"name": "r²SCAN+rVV10, with Bader's analysis of the density", "program": "our DFT code", "known_error": "In our tests on over 100 crystals, our DFT code's and VASP's mean charges of an element differed by 0.01 e in the median, and by about 0.3 e at most, in perchlorates, where our DFT code's match a calculation with all the electrons."}, "notes": ["Sites are numbered by element in the order of the structure's list, and are given only where an element's atoms differ by 0.05 e or more.", "A Bader charge is not an oxidation state: in a salt it's usually smaller, and in an alloy it also counts how the atoms share the space.", "Our own script averages the atoms' charges, and gives any maximum of the density on a bond between two like atoms of a non-metal or metalloid to those atoms.", "The remaining notes are on the crystal's structure and ground state.", "In a crystal of molecules, the gap in r²SCAN+rVV10 was typically 35 to 45% narrower than by G₀W₀ in our tests."], "values": {"mean_charges_e": {"C": 0.36, "H": 0.05, "O": -1.11, "Br": -0.02}, "charges_of_unlike_sites_e": {"C1": -0.08, "C2": 0.47, "C3": 0.48, "H1": 0.15, "H2": 0.04, "H3": 0.03, "H4": 0.04, "H5": 0.05}, "mean_basin_volumes_Å3": {"C": 7.6, "H": 6.1, "O": 13.3, "Br": 33.1}}, "structure": {"cell": {"a": 4.064, "b": 18.967, "c": 5.933, "beta": 106.84}, "sites": [["C", "2e", 0.0323, 0.25, 0.3684], ["C", "4f", 0.3461, 0.5202, 0.7674], ["C", "4f", 0.4949, 0.5724, 0.9631], ["H", "2e", 0.7619, 0.25, 0.3601], ["H", "4f", 0.0729, 0.5111, 0.7494], ["H", "4f", 0.235, 0.0834, 0.0238], ["H", "4f", 0.3512, 0.6218, 0.9324], ["H", "4f", 0.3733, 0.5397, 0.6005], ["O", "4f", 0.4734, 0.5454, 0.1836], ["Br", "2e", 0.058, 0.25, 0.0469], ["Br", "4f", 0.2388, 0.1654, 0.5334]], "relaxed_in": "r²SCAN+rVV10", "starting_structure": "a measured one from the Crystallography Open Database"}, "ground_state": {"method": "r²SCAN+rVV10", "program": "our DFT code", "energy_above_hull_meV_per_atom": 257, "magnetic_order": "none"}, "notes_on_the_results": {"notes": ["The remaining notes are on the crystal's structure and ground state.", "Its volume ends 7% smaller than in the measured structure from which it began. The calculation leaves out thermal and zero-point expansion."]}, "run_times": {"this_property": ["Our DFT code, r²SCAN+rVV10 single point with Bader charges (38 atoms, 108 k-points): 22 s on 16 vCPUs (Intel Xeon)."]}}